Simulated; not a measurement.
{"formula": "Ca2NiCu", "space_group": "R3m", "property": "plasma frequency and Fermi velocity", "method": {"name": "r²SCAN+rVV10", "program": "The DFT code and BoltzTraP2 26.3.1", "known_error": "In our tests on 28 metals, its plasma frequencies missed the measured ones by 13% in the median and were mostly too high, most of all in the magnets Fe and FeSn, at 1.7 and 2.6 times the measured."}, "notes": ["BoltzTraP2 interpolated the bands from 598 irreducible k-points. The sums over the Fermi surface are at 300 K, without spin–orbit coupling. The plasma frequency is Drude's, unscreened. All electrons are taken to have one mean free path λ, which isn't calculated. Correlations that make electrons heavier are left out."], "values": {"plasma_frequency_eV": 4.39, "rms_fermi_velocity_1e5_m_per_s": 5.39, "resistivity_times_mean_free_path_1e-16_ohm_m2": 14.5, "lowest_plasma_frequency_eV": 4.27, "highest_plasma_frequency_eV": 4.45, "resistivity_times_mean_free_path_along_best_axis_1e-16_ohm_m2": 13.3, "resistivity_times_mean_free_path_along_worst_axis_1e-16_ohm_m2": 17.7}, "structure": {"cell": {"a": 4.039, "c": 21.45}, "sites": [["Ca", "3a", 0, 0, 0], ["Ca", "3a", 0, 0, 0.1721], ["Ni", "3a", 0, 0, 0.419], ["Cu", "3a", 0, 0, 0.753]], "relaxed_in": "r²SCAN+rVV10", "starting_structure": "a calculated one from the Alexandria database"}, "ground_state": {"method": "r²SCAN+rVV10", "program": "dft", "energy_above_hull_meV_per_atom": 29, "magnetic_order": "none"}, "notes_on_the_results": {"notes": ["The plasma frequency is 4.45 eV in the ab plane and 4.27 along c, with a root mean square of 4.39. On their own k-mesh, these sums have 0.64 states per eV and atom at the Fermi level.", "The resistivity times λ is 13.3 × 10⁻¹⁶ Ω m² in the ab plane and 17.7 along c, with a harmonic mean of 14.5."]}, "run_times": {"this_property": ["r²SCAN+rVV10 single point with band energies, 4 runs (4 atoms, 500 k-points): from 15 s (bands at 98 k-points) to 36 s (bands at 320 k-points) on 4 vCPUs (Intel Xeon), summing to 95 s.", "r²SCAN+rVV10 single point with band energies (4 atoms, 500 k-points, bands at 598 k-points): 8 s on 16 vCPUs (AMD EPYC).", "BoltzTraP2, band interpolation and Boltzmann transport, 3 runs (4 atoms, 3 bands): from 8 s (98 irreducible k-points) to 9 s (213 irreducible k-points) on 4 vCPUs (AMD EPYC), summing to 25 s.", "Together these used 10 vCPU-minutes."]}}